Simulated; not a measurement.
{"formula": "NiGeIrO6", "space_group": "P-31c", "property": "magnetic ordering temperature, exchange couplings and magnons", "method": {"name": "r²SCAN linear response, with a classical Monte Carlo", "program": "The DFT code and UppASD 6.0.2"}, "notes": ["These values belong to the calculated collinear order, which may well not be the real one, and another order would have others.", "The spins are turned slightly, with all the electrons free to relax, and the energy is mapped on E = −Σ J e·e over pairs of unit vectors, so a positive J favours parallel spins.", "The response leaves out the U with which the crystal was relaxed.", "The model leaves out anisotropy, which can hold a collinear order against a small gain.", "The Curie–Weiss temperature is much rougher than an ordering temperature, and can have the wrong sign where couplings compete.", "A coupling's neighbours are the number of such pairs that an atom of its first site has, on average.", "The values leave out spin–orbit coupling.", "The remaining notes are on the crystal's structure and ground state.", "The magnetic orders were compared without spin–orbit coupling, which is strong on Ir, and can change which is lowest.", "r²SCAN+U can choose the wrong magnetic order, or give one to a crystal that really has none."], "caution": "Some of these results are doubtful; see the notes after them.", "values": {"neel_temperature_K": null, "mean_field_temperature_K": null, "curie_weiss_temperature_K": -475, "model_keeps_the_order": false, "magnon_bandwidth_meV": null, "mean_spins_with_what_they_induce_μB": {"Ni": 1.88, "Ir": 2.51}, "chief_couplings": [{"pair": "Ni–Ir", "distance_Å": 3.6, "neighbours": 2, "spins": "parallel", "J_meV": -12.8}, {"pair": "Ni–Ir", "distance_Å": 3.6, "neighbours": 2, "spins": "opposed", "J_meV": -9.1}, {"pair": "Ni–Ir", "distance_Å": 3.6, "neighbours": 2, "spins": "opposed", "J_meV": -5.5}, {"pair": "Ni–Ir", "distance_Å": 6.13, "neighbours": 2, "spins": "parallel", "J_meV": 1.4}, {"pair": "Ni–Ir", "distance_Å": 6.13, "neighbours": 4, "spins": "parallel", "J_meV": 0.9}, {"pair": "Ni–Ni", "distance_Å": 4.97, "neighbours": 4, "spins": "opposed", "J_meV": -1.8}, {"pair": "Ni–Ni", "distance_Å": 4.97, "neighbours": 2, "spins": "parallel", "J_meV": -0.5}, {"pair": "Ni–Ni", "distance_Å": 6.59, "neighbours": 6, "spins": "67% opposed", "J_meV": 1.2}, {"pair": "Ni–Ni", "distance_Å": 6.59, "neighbours": 2, "spins": "parallel", "J_meV": -0.9}, {"pair": "Ni–Ni", "distance_Å": 6.59, "neighbours": 4, "spins": "opposed", "J_meV": -0.6}, {"pair": "Ir–Ir", "distance_Å": 4.97, "neighbours": 2, "spins": "parallel", "J_meV": -27.9}, {"pair": "Ir–Ir", "distance_Å": 4.97, "neighbours": 4, "spins": "opposed", "J_meV": -12.5}, {"pair": "Ir–Ir", "distance_Å": 5.2, "neighbours": 4, "spins": "opposed", "J_meV": -2.5}, {"pair": "Ir–Ir", "distance_Å": 5.2, "neighbours": 2, "spins": "parallel", "J_meV": 0.4}, {"pair": "Ir–Ir", "distance_Å": 9.94, "neighbours": 2, "spins": "parallel", "J_meV": 1.8}, {"pair": "Ir–Ir", "distance_Å": 9.94, "neighbours": 4, "spins": "parallel", "J_meV": 0.3}]}, "structure": {"cell": {"a": 4.97, "c": 8.664}, "sites": [["Ni", "2b", 0, 0, 0], ["Ge", "2c", "1/3", "2/3", 0.25], ["Ir", "2d", "2/3", "1/3", 0.25], ["O", "12i", 0.0059, 0.3547, 0.1323]], "relaxed_in": "r²SCAN+U (U = 2.4 eV on Ni)", "starting_structure": "a calculated one from the Alexandria database"}, "ground_state": {"method": "r²SCAN+U", "program": "dft", "energy_above_hull_meV_per_atom": 89, "magnetic_order": "antiferromagnetic"}, "notes_on_the_results": {"notes": ["In this calculation it is an insulator, with a gap of 0.30 eV. That is judged on a k-mesh, between whose points so narrow a gap may close. The moment on O (0.18 μB) counts as induced, and not as a spin. Induced moments are by Hirshfeld's partitioning.", "All of one atom's couplings add up to: Ni +13.6, Ir +19.9 meV. In such a sum each counts as positive where it favours this order. The model fades them out between 7 and 14 Å, and each sum is of the faded ones, though the chief couplings are given whole. Couplings that aren't listed change these sums markedly. Pairs that the crystal's symmetry relates have different couplings in this order, which no Heisenberg model on a rigid lattice would give. The couplings are therefore averaged, and then add up to: Ni +26.2, Ir +67.2 meV. In the model, parallel spins lie 78 meV per spin above this order, with the structure held.", "In the model this order is stable against every small turn, so no spiral, canting or other order lies lower. That is for the averaged couplings. With those that were calculated, a small turn lowers this order's energy markedly, so a canted state or another order may lie lower.", "In a classical Monte Carlo (UppASD) it orders at 92 K, against 209 K in mean field. Couplings that oppose this order cancel 49% of those that favour it. The Monte Carlo's figure is sensitive to errors in that share.", "Magnons, by UppASD's linear spin-wave theory without anisotropy: their band is 83 meV wide, and long waves travel at 22 km/s in the fastest direction. The long waves' speed in the slowest direction couldn't be settled.", "Since the couplings that were calculated leave this order far from stable, neither its ordering temperatures nor its magnons count as values.", "The response is on a k-mesh of 84 points, with a smearing of 0.05 eV.", "With the same couplings, quantum spins that all had one S would have mean-field and Curie–Weiss temperatures (S + 1)/S times as large as these classical ones. But the model's moments differ in size, and if the real spins do too, no such factor holds.", "For Cr, Mn, Fe and Ni, r²SCAN's couplings are usually too strong (judging by Alaei et al., arXiv:2504.15764). Classical spins order too low, which partly hides that in the temperature.", "The remaining notes are on the crystal's structure and ground state.", "The ground state's band edges weren't searched for again with spin–orbit coupling, so its gap with that may be too wide.", "The crystal has moments on Ir, which has no U, and in our tests on such compounds the gap in r²SCAN+U was typically a third of HSE06's."]}, "run_times": {"this_property": ["r²SCAN single point (36 atoms, 54 k-points, spin-polarised, light settings): 28 s on 16 vCPUs (AMD EPYC).", "r²SCAN single point with exchange couplings (36 atoms, 84 k-points, spin-polarised): 17 min on 16 vCPUs (Intel Xeon).", "UppASD, classical Heisenberg Monte Carlo temperature scan with the model's ground state and spin waves (8 spins and 1,024 couplings per cell, supercells of some thousands of spins): 2.5 min on 2 vCPUs (AMD EPYC).", "Together these used 4.8 vCPU-hours."]}}